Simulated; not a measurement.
{"formula": "Nb3V", "space_group": "Fm-3m", "property": "altermagnetism and spin splitting", "method": {"name": "r²SCAN", "program": "dft", "known_error": "Its classing of a given order agreed with a second analysis for all 137 antiferromagnets in our tests, so it is as sure as the calculated order and structure."}, "notes": ["In the calculated order, spins are opposed in half of the V–V pairs at 4.60 Å and in all at 6.51 Å. The real crystal's pattern can be another.", "The remaining notes are on the crystal's structure and ground state.", "r²SCAN can give a metal moments that are too large, or that the real one lacks, and can choose the wrong order."], "caution": "The crystal's structure or ground state is in some doubt; see the notes after the results.", "structure": {"cell": {"a": 6.506}, "sites": [["Nb", "4a", 0, 0, 0], ["Nb", "8c", 0.25, 0.25, 0.25], ["V", "4b", 0.5, 0.5, 0.5]], "relaxed_in": "r²SCAN", "starting_structure": "a calculated one from the Open Quantum Materials Database"}, "values": {"is_altermagnet": false, "largest_spin_moment_within_a_sphere_μB": 1.58}, "ground_state": {"method": "r²SCAN", "program": "dft", "energy_above_hull_meV_per_atom": 57, "magnetic_order": "antiferromagnetic"}, "notes_on_the_results": {"notes": ["It isn't an altermagnet, since a translation takes one spin's atoms to the other's, which makes the two spins' bands the same at every k-point. None of the orders that were searched is one.", "The remaining notes are on the crystal's structure and ground state.", "In its magnetic order, a distortion strains the crystal by up to 1.1%, which is averaged out in the structure that is given."]}}